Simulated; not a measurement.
{"material": "amorphous Ge₄₄Sb₁₄Se₂₉Te₁₃", "nominal_atomic_percent": {"Ge": 44.0, "Sb": 14.0, "Se": 29.0, "Te": 13.0}, "how_its_cells_were_made": "A learned potential (a NEP) cooled 6 melts of about 100 atoms (starting temperature 1200 K) at 0.7 K/ps, under 0.3 GPa, and another, PET-MAD, annealed them. VASP, in r²SCAN+rVV10 without spin, then relaxed each glass's atoms and volume at 0 K. The melts were cooled under a load, which was chosen to bring six trial glasses near their measured densities. So fast a quench leaves more disorder than a real glass has, and the composition may really crystallise or unmix.", "cell": "Number 3 of 6. One cell's values scatter about the glass's.", "atoms_in_the_cell": {"Ge": 44, "Sb": 14, "Se": 29, "Te": 13}, "structure": {"method": "A learned potential's quench, last relaxed in r²SCAN+rVV10 by our DFT code.", "cubic_cell_side_angstrom": 14.034, "positions_angstrom": {"Ge": [[13.91, 8.05, 0.25], [6.32, 13.58, 2.72], [1.84, 11.46, 13.95], [12.01, 2.69, 10.66], [8.52, 10.24, 1.87], [4.21, 1.2, 12.55], [8.59, 4.15, 1.26], [6.68, 12.48, 11.45], [2.04, 9.91, 6.01], [4.93, 12.05, 9.71], [3.7, 13.22, 13.93], [9.66, 7.79, 5.46], [5.13, 7.84, 10.05], [10.59, 8.05, 12.75], [3.01, 13.46, 9.11], [11.55, 2.18, 0.11], [13.93, 2.58, 7.9], [0.32, 2.3, 5.47], [10.19, 5.48, 4.65], [4.45, 8.24, 12.48], [13.28, 6.2, 10.96], [7.01, 8.97, 12.48], [13.33, 3.83, 1.08], [13.55, 5.2, 3.27], [1.77, 2.95, 9.52], [3.76, 1.55, 10.09], [3.51, 3.33, 13.5], [5.7, 2.0, 8.56], [12.0, 13.84, 4.08], [4.5, 7.51, 1.22], [1.54, 8.64, 9.54], [1.64, 8.29, 3.08], [8.97, 11.65, 4.79], [2.29, 5.36, 9.46], [6.65, 1.6, 12.97], [3.73, 13.69, 6.72], [7.75, 0.23, 0.76], [13.13, 0.26, 8.43], [1.21, 4.27, 13.36], [8.49, 11.0, 12.11], [0.33, 2.72, 11.53], [12.85, 10.71, 12.09], [2.03, 12.28, 3.51], [4.1, 1.54, 5.0]], "Sb": [[5.29, 4.81, 0.84], [1.92, 3.92, 3.91], [2.84, 7.3, 5.38], [8.4, 3.74, 5.65], [12.27, 13.65, 13.32], [0.64, 12.67, 9.97], [7.09, 4.29, 12.72], [9.93, 2.04, 7.42], [11.74, 4.1, 8.41], [12.76, 12.54, 6.36], [9.49, 12.23, 0.25], [6.58, 10.99, 3.62], [8.01, 3.26, 9.29], [8.77, 9.44, 8.29]], "Se": [[12.36, 6.27, 13.39], [4.46, 6.03, 8.62], [1.01, 14.0, 5.58], [13.29, 7.56, 2.68], [3.77, 11.58, 5.43], [0.8, 10.48, 8.0], [4.59, 3.15, 6.78], [7.51, 8.52, 6.14], [10.39, 3.24, 12.32], [6.73, 4.01, 2.82], [0.38, 10.5, 4.37], [11.79, 9.71, 0.12], [12.15, 2.17, 4.44], [5.88, 12.14, 13.73], [2.27, 6.47, 1.44], [7.79, 5.28, 7.64], [4.1, 0.2, 2.07], [4.61, 4.49, 11.65], [9.64, 1.88, 1.64], [12.47, 5.45, 5.43], [10.93, 8.2, 7.43], [11.42, 0.4, 10.18], [10.36, 5.55, 2.3], [13.21, 8.67, 10.46], [1.68, 6.23, 11.73], [9.66, 13.61, 3.64], [0.67, 0.4, 12.23], [6.46, 0.92, 4.66], [7.84, 0.54, 11.15]], "Te": [[13.24, 12.82, 1.91], [3.05, 10.39, 11.77], [7.73, 7.28, 10.52], [3.33, 10.26, 1.82], [6.27, 13.52, 7.79], [1.15, 2.08, 1.89], [5.15, 9.85, 8.3], [5.19, 7.46, 3.91], [9.75, 12.07, 7.2], [0.53, 6.5, 7.94], [10.49, 9.74, 3.66], [10.54, 10.85, 10.56], [8.26, 7.93, 0.58]]}}, "density": {"method": "The volume that VASP's r²SCAN+rVV10 gave after the learned potential's quench.", "known_error": "It was about 4% under the measured density in 32 chalcogenide glasses and films.", "g_per_cm3": 5.32}, "thermal_conductivity": {"method": "Calculated by the harmonic theory of Allen and Feldman, in r²SCAN+rVV10 without spin, by our plane-wave PAW DFT code. That relaxed the cell's atoms again at its volume, to 0.003 eV/Å, and found its force constants by perturbation theory, at 300 eV and Γ. They were interpolated to 4×4×4 wavevectors. The long-ranged forces of the Born charges are left out in this cell, where the filled and empty levels at that k-point, which may be a defect's, lie within 0.5 eV, and the levels there are smeared by 0.05 eV. A mode's diffusivity sums its couplings to the others by the heat flux, and we gave that sum's delta function a Gaussian's standard deviation of 0.38 meV, which is four spacings of the lower half of the modes. The modes have Bose–Einstein statistics, and the structure is frozen at every temperature. Anharmonicity, the long free paths of sound waves, any electrons' heat and a film's interfaces are left out.", "known_error": "It usually reads low, and it failed its check on changes. For about 35 chalcogenide glasses and films at room temperature, it gave a median of about 0.75 of the measured value, and 0.6 to 1.15 for eight in ten. Most bulk selenides read about 0.7, as did Ge₂Sb₂Te₅, the best-measured film, while one laboratory's films and two Te-rich glasses mostly read high. It followed the changes among bulk Ge–Ga–Se glasses, but among like tellurides it did worse than assuming none. Other temperatures are unchecked, and many such glasses soften or crystallise below 600 K.", "at_300_k_w_per_m_k": 0.185, "along_x_y_and_z_at_300_k_w_per_m_k": [0.163, 0.184, 0.207], "by_temperature_w_per_m_k": {"100 K": 0.168, "150 K": 0.178, "200 K": 0.182, "250 K": 0.184, "300 K": 0.185, "400 K": 0.186, "500 K": 0.187, "600 K": 0.187}}, "run_times": ["r²SCAN+rVV10 relaxation, perturbation theory and Allen–Feldman sums in our DFT code (100 atoms): 1,143 s on 16 vCPUs (AMD EPYC)."]}